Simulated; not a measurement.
{"step": "Rh(CH2CHCHCH2)(Cp)* + H* → Rh(CH2CHCHCH2)* + CpH*", "abbreviations": {"CpH": "cyclopentadiene, C5H6", "Cp": "cyclopentadienyl, C5H5"}, "face": "Rh(211)", "about": "Part of a network of reactions for the thermal atomic layer deposition of Rh on itself. The slab was cut from the crystal at rev-vdW-DF2's lattice (a = 3.811 Å), and is 8.4 Å thick, with its lowest 50% of atoms held. It has (111) terraces three atoms wide, between (100) steps. In rev-vdW-DF2's tests of this slab with Cl, CO and an adatom, a finer k-mesh than the energies' moved an energy of adsorption by up to 0.02 eV (1.3%), a wider cell (where the site was the same) by 0.006 eV (0.4%), and more held layers by 0.03 eV (1.7%), where the percentages are of those energies' mean size. The clean slab has no moment in rev-vdW-DF2, but r²SCAN+rVV10 has a magnetic state that is 2 meV an atom lower, which isn't used.", "method": "Plane-wave PAW DFT in our DFT code. rev-vdW-DF2 made the structures and vibrations, from starts that learned potentials proposed, and r²SCAN+rVV10, optB88-vdW and RPBE are single points on those structures. optB88-vdW is close kin to rev-vdW-DF2, so their agreement shows little, and RPBE has no dispersion, so it binds large fragments too weakly. A star marks what is adsorbed. Each fragment is alone in its cell on a clean face, where a film that grows is crowded and rough. Energies are electronic, with no zero-point energy unless they say so. The slab is Rh120, with its lowest 60 atoms held, in a cell of 1.78 nm² by 25 Å, with a dipole correction. Its k-mesh is 2×2 shifted for structures and 2×2 shifted for energies, which are extrapolated from a Gaussian smearing of 0.2 eV. Each energy had a search for lower electronic states. rev-vdW-DF2's also tested for a magnet, and the other methods have spin only where it found one. Wavenumbers are with the slab held still, so by the reduced mass the stretch of a bond to one of its atoms is too low, by up to about half where that atom is much the lighter. Reactants and products are each at their lowest found, and apart, from runs that aren't among those timed here. For a metal complex that any cycle doses, a whole silane, H2, O2, O3 and N2O, that is only among the forms in which it lands from the gas. Atoms count as bonded within 1.22 times the sum of their covalent radii plus 0.1 Å, and hollows of different stacking aren't told apart.", "search": "The learned potential PET-MAD began 64 scans, and refined the lowest. Another learned potential climbed from 32 copies of the lowest tops. DFT tried 2 of the lowest paths, and a lower one may exist. Moves between sites and conformers are taken to be faster than the step. One calculator jumped between all these structures, which is the likely cause of any warning on its trajectory's energy.", "known_errors": ["Against 15 barriers of small molecules on Ru, Rh, Ir and NiAl, derived from measurements (three are those of functionals that match molecular beams, one of them RPBE), the mean absolute error was 0.41 eV (46% of the mean size) in rev-vdW-DF2, 0.50 (55%) in r²SCAN+rVV10, 0.35 (39%) in optB88-vdW and 0.16 (18%) in RPBE. On average rev-vdW-DF2 put the 7 from the gas 0.56 eV (77%) too low, the 5 splittings on the surface 0.29 eV (31%) too low and the 3 recombinations 0.28 eV (22%) too high. In rev-vdW-DF2, 29 differences between them of over 0.2 eV (0.87 on average) were 58% off, and 86% had the right sign. So rev-vdW-DF2 missed our pass mark (0.2 eV and 25%, with differences under 50% off and 85% right in sign). RPBE met it. Trends between faces are barely tested. No measured case had a halogen, a precursor or a large ligand, or was on Mo or a silicide.", "In all 26 whole reactions that were checked against tabulated enthalpies (of metal halides, carbonyls and RuO₄), all four methods put the way from the gaseous precursor to the film too far uphill, by a mean 1.6 to 1.9 eV a molecule (47% to 57% of the mean size). Their spread doesn't show this error, and how it's shared among the steps is unknown.", "A random 162 steps were searched again on PET-MAD alone, about three times as hard and from another seed. In rev-vdW-DF2 its top was over 0.1 eV lower (about 14% of a typical barrier) in 24, and that much higher in 11. Only 10 of the lower ones were converged saddles that lead to the products, and those were at most 0.5 eV lower.", "As a test of the program alone, VASP made r²SCAN+rVV10 single points on the same structures for 1099 steps of smaller fragments without spin. Its barriers differed from our DFT code's by a mean 0.004 eV (0.6% of their mean size), and by at most 0.03."], "outcome": "On the lowest proposed path DFT couldn't converge this step's saddle, so the barrier is only an estimate, which may be too high or too low. The top is no stationary point: DFT relaxed it with its reacting coordinates held where PET-MAD's path was highest, and with springs on any other bond within the adsorbate that was about to part. Its distances from the slab were held too, as a first relaxation slid away from that point or was otherwise unsound. ", "reaction_energy_eV": {"rev-vdW-DF2": -0.89, "r²SCAN+rVV10": -0.81, "optB88-vdW": -0.97, "RPBE": -1.39, "range": "0.58 eV, 57% of their mean size (0.16 eV without RPBE)", "signs": "agree"}, "in_rev-vdW-DF2": {"apart": {"Rh(CH2CHCHCH2)(Cp)*": "Rh to 5 Rh; C to 2 Rh; C to 1 Rh (×4)", "H*": "H to 2 Rh", "Rh(CH2CHCHCH2)*": "Rh to 5 Rh; C to 1 Rh (×2)", "CpH*": "C to 1 Rh (×4)"}, "at_the_top": {"bonds_to_the_slab_Å": {"Rh1–Rh(s)": [2.55, 2.69, 2.77], "C2–Rh(s)": [2.08], "C7–Rh(s)": [2.14], "C9–Rh(s)": [2.12, 2.48], "H21–Rh(s)": [2.01], "H22–Rh(s)": [1.9, 1.96]}, "own_bonds_Å": {"C2–H4": 1.15, "Rh1–C5": 2.12, "C2–C5": 1.47, "C5–C7": 1.51, "C7–C9": 1.45, "Rh1–C12": 2.21, "Rh1–C14": 2.15, "C12–C14": 1.43, "Rh1–C16": 2.19, "C14–C16": 1.44, "Rh1–C18": 2.31, "C16–C18": 1.44, "Rh1–C20": 2.33, "C12–C20": 1.45, "C18–C20": 1.43}, "bader_charge_e": -0.23, "bader_charges_e": {"Rh1": 0.34, "C2": -0.14, "C5": -0.07, "C7": -0.06, "C9": -0.18, "C12": -0.08, "C14": -0.07, "C16": -0.08, "C18": -0.08, "C20": -0.13}, "work_function_eV": {"clean": 5.14, "with_it": 4.32}, "d_band_centre_of_the_bonded_atoms_when_clean_eV": -1.72, "largest_move_of_a_slab_atom_Å": 0.29, "wavenumbers_cm-1": "34i 6i 60 84 88 116 130 168 180 203 247 290 320 324 328 341 410 447 493 525 552 583 649 706 741 748 768 780 789 801 813 849 877 883 940 955 963 996 1013 1015 1037 1060 1074 1078 1097 1142 1210 1248 1273 1291 1308 1312 1367 1372 1384 2245 2667 2719 2872 2952 2990 3045 3099 3130 3144 3151", "structure_Å": "Rh1 0.00 0.00 1.63; C2 -0.84 -2.60 1.06; H3 -0.16 -3.26 1.62; H4 -1.65 -3.29 0.60; C5 -1.44 -1.53 1.87; H6 -1.27 -1.75 2.95; C7 -2.91 -1.21 1.78; H8 -3.17 -0.26 2.27; C9 -3.89 -2.27 1.88; H10 -3.51 -3.32 2.00; H11 -4.82 -2.11 2.44; C12 -0.21 1.72 3.00; H13 -1.02 2.44 2.95; C14 -0.20 0.49 3.72; H15 -1.02 0.10 4.32; C16 1.08 -0.14 3.53; H17 1.41 -1.08 3.96; C18 1.89 0.74 2.73; H19 2.95 0.61 2.51; C20 1.10 1.89 2.41; H21 1.51 2.88 2.06; H22 2.79 4.23 -0.12; Rh(s) -0.23 0.97 -0.71; Rh(s) 0.27 -1.69 -0.44; Rh(s) 2.23 0.06 -0.01; Rh(s) -4.17 -1.22 0.05; Rh(s) -3.78 -3.92 0.04; Rh(s) 1.65 2.72 0.06; Rh(s) 3.88 3.17 -1.37"}}, "notes": ["Whatever has over nine atoms other than H is in a wider cell than the rest. Each energy is taken against its own cell's clean slab."], "run_times": ["a search for a fragment's poses with the learned potential PET-MAD (141 atoms): 1,648 s on 16 vCPUs (AMD EPYC).", "a search for a step's saddles with the learned potential PET-MAD (142 atoms): 7,213 s on 16 vCPUs (AMD EPYC).", "rev-vdW-DF2 search for a saddle and its ends in our DFT code, with the learned potential PET-MAD choosing the steps (142 atoms): 17,713 s on 16 vCPUs (AMD EPYC).", "rev-vdW-DF2 relaxation of a slab in our DFT code (120 atoms): 124 s on 16 vCPUs (AMD EPYC).", "rev-vdW-DF2 single point on a slab in our DFT code, with a search for lower electronic states, 3 runs (120 to 142 atoms): 351 to 678 s each on 16 vCPUs (AMD EPYC, Intel Xeon).", "r²SCAN+rVV10 single point on a slab in our DFT code, with a search for lower electronic states, 2 runs (120 to 142 atoms): 295 to 302 s each on 16 vCPUs (AMD EPYC).", "optB88-vdW single point on a slab in our DFT code, with a search for lower electronic states, 2 runs (120 to 142 atoms): 85 to 144 s each on 16 vCPUs (AMD EPYC).", "RPBE single point on a slab in our DFT code, with a search for lower electronic states, 2 runs (120 to 142 atoms): 107 to 174 s each on 16 vCPUs (AMD EPYC, Intel Xeon).", "searches for saddles and their ends with a learned potential, and not DFT (142 atoms): 25 s on one shared H100.", "rev-vdW-DF2 relaxation of a held top in our DFT code, with the learned potential PET-MAD choosing the steps (142 atoms): 290 s on 16 vCPUs (Intel Xeon).", "rev-vdW-DF2 force constants of an adsorbate by finite differences in our DFT code, 4 runs (142 atoms): 1,444 to 3,094 s each on 16 vCPUs (AMD EPYC, Intel Xeon)."]}